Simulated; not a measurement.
{"formula": "CuMg2InS4", "space_group": "I-42m", "property": "point defect", "of": {"defect": "Mg on In's site"}, "method": {"name": "r²SCAN supercell at one k-point, searched from several starting structures in PBEsol, corrected for its size, and set against HSE06's band edges", "program": "VASP 6.6.1, with our DFT code for the band edges and the permittivity, and pydefect 0.10.1 for the correction", "known_error": "This sort of defect wasn't checked systematically, but donors' levels deeper than 0.1 eV were 0.4 eV from measured ones on average, and anion vacancies' 0.6 eV, and localised holes were up to 0.8 eV too deep; formation energies were 0.5 eV off for Schottky and Frenkel pairs, nearly all in halides, and a like calculation of neutral oxygen vacancies was 0.8 eV off."}, "notes": ["Charges from +1 to −1 were calculated, in a supercell of 48 atoms whose images lie 10.5 Å apart. There, at one mean-value k-point, away from Γ, VASP relaxed nine defect structures with PBEsol, and then, with r²SCAN, the best at each charge that the defect held. A relaxation stops, often at its first step in the second functional, once it is predicted to gain under 4 meV more in the first or 8 meV in the second, and that gain is counted. One that runs out of steps may have up to 50 meV left. The size correction (after Kumagai and Oba) uses a static permittivity of 7.9 to 8.0 by axis.", "The remaining notes are on the crystal's structure and ground state.", "r²SCAN puts Cu's and Ag's filled d levels too high, so such a compound's gap is typically 0.6 to 1.1 eV too narrow, and can close."], "caution": "Some of these results are doubtful; see the notes after them.", "values": {"host_band_gap_eV": 2.4, "stable_charges": [0, -1], "further_charges_may_be_stable": true, "transition_levels": [{"charges": "0/-1", "above_valence_band_eV": 0.65, "below_conduction_band_eV": 1.75, "kind": "hole localised at the defect"}], "formation_energy_with_fermi_level_at_valence_band_top_eV": {"0": 1.0, "-1": 1.65}, "formation_energy_with_fermi_level_in_mid_gap_eV": 0.45, "growth_for_these_energies": {"favours_the_defect": "most", "chemical_potentials_from_elements_at_0_K_eV": {"Mg": -2.75, "In": -1.31}, "in_equilibrium_with": ["the phases into which the crystal would decompose, in its place", "solid MgS from the Materials Project", "solid CuInS₂ from the Materials Project", "solid Cu₂InS₃ from Alexandria"]}, "opposite_growth": {"chemical_potentials_from_elements_at_0_K_eV": {"Mg": -2.2, "In": -0.25}, "in_equilibrium_with": ["the phases into which the crystal would decompose, in its place", "elemental Cu", "solid MgS from the Materials Project", "solid CuInS₂ from the Materials Project", "solid MgIn₂S₄ from the Materials Project"], "adds_to_formation_energy_eV": 0.51}, "unpaired_electrons": {"0": 1, "-1": 0}, "capture_of_a_carrier": {"charge_before": 0, "captures": "electron", "zero_phonon_line_eV": 1.75, "relaxation_energy_eV": 0.15, "mean_phonon_energy_meV": null, "huang_rhys_factor": null, "classical_barrier_to_nonradiative_capture_eV": null, "emission_peak_if_radiative_eV": 1.6, "emission_width_at_300_K_eV": 0.21}}, "structure": {"cell": {"a": 5.609, "c": 11.159}, "sites": [["Cu", "2a", 0, 0, 0], ["Mg", "4d", 0, 0.5, 0.25], ["In", "2b", 0, 0, 0.5], ["S", "8i", 0.2385, 0.2385, 0.1223]], "relaxed_in": "r²SCAN", "starting_structure": "a calculated one, made by putting other elements into a structure from the Materials Project or the Crystallography Open Database and relaxing it with the learned potential PET-OMat"}, "ground_state": {"method": "r²SCAN", "program": "our DFT code", "energy_above_hull_meV_per_atom": 28, "magnetic_order": "none"}, "notes_on_the_results": {"notes": ["Aligned by the mean electrostatic potential, HSE06's valence-band top lies 0.77 eV below r²SCAN's, and its conduction-band bottom 0.09 eV above r²SCAN's, whose gap is 1.54 eV with the supercell's settings. Unless it is said below, a deep level stays put while those edges move, so its depth changes by that edge's shift.", "At the level (0/−1) the hole is localised on and around one Cu (one with 4 S neighbours). Its energy is taken from the orbital that it empties, in the distorted cell with that orbital filled, since r²SCAN would spread it out, and moves with the valence-band top from r²SCAN to HSE06. It isn't known whether the defect can turn positive, since no starting structure put a second hole into the first one's distortion.", "At a charge of −1, it has 4 S at 2.43 Å, where In had 4 S at 2.48 Å. At a charge of 0 the defect has the localised hole. 37% of its orbital is on one Cu, with 37% on another Cu, 6.8 Å away. The first Cu's 4 bonds to S, of 2.32 to 2.35 Å, change by between −0.02 and +0.03 Å.", "These energies put the crystal 28 meV per atom above its competing phases of other formulas, which is within the functional's error, so it is taken as level with them, which narrows the chemical potentials' range or fixes them.", "At a charge of 0 the defect can capture an electron from the conduction-band bottom, which frees 1.75 eV. The atoms then move, by 1.0 amu^½ Å in mass-weighted distance, and give 0.15 eV to phonons, so the emission peaks at 1.60 eV. Of that relaxation, 0.09 eV is the correction for the cell's size, mostly for the ions' polarisation beyond it. The motion and its forces are only those within the cell. They relax too little within the cell for the phonons' energy to be told from noise, but by a classical estimate the band is 0.21 eV wide at half its height at 300 K. As it came, that energy is 34 meV, for a Huang–Rhys factor of 4.4, which is only for information. The two states' parabolas cross 4.2 eV up, which is the classical barrier to capture without light. Any error in HSE06's gap passes into these energies. With so little relaxation the barrier can't be told from noise either. In our tests in GaN, this method's emission peaks were 0.15 to 0.9 eV too low.", "With the Fermi level less than 0.75 eV below the conduction-band bottom its energy is below zero, so it would form until it had pushed the Fermi level back.", "Only the nearest neighbours are listed, so longer bonds may be left out. HSE06 often makes so wide a gap too narrow, by a few tenths of an eV or, in the widest, by over 2 eV, so levels may lie further from one edge or both than is given, and one just inside the true gap may be missed. The edges' error also passes into the formation energies of charged states, and of those with a shallow or localised carrier."]}, "run_times": {"this_property": ["Our DFT code, r²SCAN single point (8 atoms, 75 k-points): 8 s on 4 vCPUs (AMD EPYC).", "Our DFT code, HSE06 single point (8 atoms, 75 k-points): 22 s on 16 vCPUs (AMD EPYC).", "Our DFT code, r²SCAN single point with band energies (8 atoms, 5×5×5 k-mesh, bands at 4 k-points): 8 s on 4 vCPUs (AMD EPYC).", "Our DFT code, r²SCAN DFPT Γ-point phonons, permittivity and Born charges with their ground state (8 atoms, 5×5×5 k-mesh, further k-points of its own for the field's response): 29 s on 16 vCPUs (AMD EPYC).", "pydefect, finite-size charge corrections, 12 runs: 2 to 3 s each on 4 vCPUs (Intel Xeon), summing to 28 s.", "Its runs, timed or not, include those on the perfect crystal, and any on an element, but not those behind its hull of competing phases."]}}